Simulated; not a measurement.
{"formula": "NaMg2TcN4", "space_group": "Pmn2_1", "property": "spin–orbit splittings at the band edges", "method": {"name": "r²SCAN with spin–orbit coupling", "program": "dft", "known_error": "In our tests on 11 semiconductors with no atom heavier than tellurium, r²SCAN's split-off energies were typically 5% under the measured ones (in Carrier and Wei, arXiv:cond-mat/0403409), while its gaps are usually too narrow, and its spin splittings have had only one test against measurement (Sakano et al., arXiv:1205.3005)."}, "notes": ["The bands, and so the gap, were made self-consistent with spin–orbit coupling, with no atom moved.", "Coordinates of k are in the reciprocal axes of the conventional cell.", "The remaining notes are on the crystal's structure and ground state.", "The gap in r²SCAN is typically 20 to 30% too narrow, by our tests."], "structure": {"cell": {"a": 7.127, "b": 5.668, "c": 5.356}, "sites": [["Na", "2a", 0, 0.1695, 0], ["Mg", "4b", 0.2454, 0.3241, 0.4852], ["Tc", "2a", 0, 0.8123, 0.4762], ["N", "2a", 0, 0.1275, 0.5431], ["N", "2a", 0, 0.771, 0.1436], ["N", "4b", 0.2049, 0.6717, 0.6011]], "relaxed_in": "r²SCAN", "starting_structure": "a calculated one from the Alexandria database"}, "values": {"r²SCAN_gap_without_the_coupling_eV": 2.35, "r²SCAN_gap_with_the_coupling_eV": 2.34, "valence_top_at": "near k = (0.29, 0.5, 0.33)", "conduction_bottom_at": "zone-boundary point k = (0.5, 0.5, 0.5)", "valence_spin_splitting_meV": 1, "conduction_spin_splitting_meV": 0, "conduction_spin_splitting_coefficient_α_eV_Å": "under 0.05"}, "ground_state": {"method": "r²SCAN", "program": "dft", "energy_above_hull_meV_per_atom": 0, "magnetic_order": "none"}, "notes_on_the_results": {"notes": ["Without the coupling, neither edge is a threefold level that lies clear of the other bands, so no split-off energy is given.", "Spins at the valence edge: the band's two branches lie 1.2 meV apart. The edge is a valley away from the k-points at which time reversal makes them meet, so it has no linear coefficient.", "Spins at the conduction edge: the band's two branches lie within 1 meV of each other. Near the zone-boundary point k = (0.5, 0.5, 0.5) they have no splitting that is linear in k, or one with a coefficient under 0.05 eV Å. The fit gives about 0.033, which is too small to be resolved here."]}, "run_times": {"this_property": ["r²SCAN+SOC single point with band energies (16 atoms, 48 k-points, with a search for the band edges over many further k-points): 76 s on 16 vCPUs (Intel Xeon)."]}}